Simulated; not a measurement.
{"material": "amorphous SiO₂/largely crystalline HfO₂ with an oxide layer of Cs", "family": "dipole layers between amorphous silica and largely crystalline hafnia", "design": {"dopant": "Cs", "codopant": null, "share": 50}, "added_cations_1e14_per_cm2": {"Cs": 7.26}, "method": "Learned potentials made this structure. NEP89 quenched the two films, and PET-MAD relaxed them, and then, with every mass set to 25 u, melted the middle of the stack at 5000 K, held it at 3200 K for 4.5 ps, cooled it to 1400 K in 9 ps and then to 100 K, and relaxed it. r²SCAN at 500 eV (PAW, Γ point, dipole correction) then relaxed it for up to 12 steps, towards 0.12 eV/Å. Atoms tagged 0 stayed where the potentials put them, and those tagged 2 moved as one body. The undoped stacks' and crystalline oxides' values were calculated beforehand in the DFT code, with the same PAW files. A threshold shift is the vacuum step of a blank, which is the same stack with a layer of HfO₂, less this stack's.", "check_against_measurements": "This method missed its check: for six elements, differences between mean shifts were 0.32 V off, where 0.25 was allowed and predicting no change gives 0.44. That supports a large change's direction, and not its size. The other quantities are unchecked. No measured shift was compared for Cs.", "limits": "There is no silicon channel, gate metal or fixed charge, and the layer was put at the interface by hand. The potentials have no explicit long-range electrostatics. PET-MAD's energies favour large dipoles more than r²SCAN's do, so it probably exaggerates differences between layers. The slab's free faces can set its gap. The melt's height is fixed by an assumed volume for each oxide, which the added thickness mostly repeats.", "note": "This is one small glass. Its step scatters from glass to glass by 0.6 to 1.2 V, depending on the layer, so only the mean of many is a prediction. A state's shares are as the DFT code divides it among the atoms, and another division would give other shares.", "zero_of_the_shifts": "The blank only adds HfO₂ to HfO₂, which should shift nothing, yet its vacuum step lies 0.26 ± 0.05 V from that of the stack with no layer, for an unknown cause. So the zero of these shifts is unsure by about that much, and those from the blank were mostly more negative than the measured ones.", "threshold_shift_of_all_cells_V": {"mean": -2.41, "standard_error": 0.131, "cells": 118, "mean_from_the_stack_with_no_layer": -2.133}, "r2SCAN": {"vacuum_step_hafnia_less_silica_eV": 0.998, "slab_gap_eV": 3.048, "highest_filled_state_shares": {"O": 0.95, "Si": 0.0, "Hf": 0.05, "Cs": 0.0}, "lowest_empty_state_shares": {"O": 0.67, "Si": 0.25, "Hf": 0.0, "Cs": 0.08}, "threshold_shift_V": -3.384, "largest_force_left_eV_per_angstrom": 0.289, "dopants": {"Cs": {"effective_coordination_number": 5.59, "oxygen_bond_angstrom": 3.104, "share_of_its_oxygens_on_Si": 0.59, "share_of_its_oxygens_on_Hf": 0.53}}, "Si_O_Si_bridges": 45, "oxygens_on_one_Si": 7, "O_O_bonds": 0}, "structure_from_the_learned_potentials": {"cell_angstrom": [10.5, 10.5, 31.0], "elements": "O Si Si Si O O O Si O O O Si Si O Si O Si Si Si O Si O O Si O O O Si Si O O O O O Si O O Si O O Si O O O O Si O O Si O O O O Si O Si O O O Si Si O O Si O O O O O O O O Hf O O Hf O O O O Hf O O Hf Hf O Hf O O O Hf O Hf O O O O O Hf O Hf O O O Hf O O Hf O O Hf Hf O O Hf O O O O Hf Hf O O O O Hf O Hf O O Hf O O O Hf O O O Hf O Hf O O Hf Cs Cs Cs Cs O Cs O Cs O Cs O Cs", "tags": "111000111110010001101110010110011100010110000011001010110000011100100001212122111212211222111112212121112212111121222211221111222212112222221121111111111111", "positions_angstrom": [[5.804, 7.508, 10.64], [6.044, 7.358, 12.254], [6.698, 7.011, 9.375], [1.159, 3.825, 6.202], [6.919, 7.622, 6.218], [6.469, 1.469, 6.439], [10.349, 3.826, 9.978], [9.865, 2.536, 10.872], [4.578, 3.441, 12.481], [2.038, 3.625, 19.606], [5.375, 0.906, 13.079], [8.874, 3.632, 6.527], [10.361, 4.846, 8.703], [5.68, 4.414, 14.703], [3.841, 4.795, 6.006], [1.033, 4.197, 7.789], [7.846, 0.888, 7.117], [3.38, 10.405, 10.355], [4.52, 2.611, 11.1], [4.77, 3.497, 5.607], [7.988, 5.54, 11.689], [6.998, 10.4, 11.168], [5.945, 8.758, 13.038], [8.081, 8.376, 7.102], [1.217, 0.791, 8.439], [7.711, 5.887, 10.079], [1.856, 8.238, 7.62], [0.031, 4.37, 13.128], [0.635, 10.412, 9.64], [8.982, 2.022, 6.821], [10.392, 9.069, 9.071], [5.056, 6.169, 12.776], [7.588, 6.914, 12.485], [2.034, 6.333, 19.493], [2.26, 1.358, 7.336], [3.602, 4.779, 7.605], [3.718, 9.927, 8.829], [7.222, 1.193, 10.191], [2.317, 4.683, 5.414], [8.268, 2.321, 10.738], [5.565, 4.594, 13.163], [7.567, 8.204, 8.661], [1.594, 2.268, 6.187], [10.159, 4.002, 5.576], [4.715, 6.122, 5.684], [6.066, 3.047, 6.49], [4.38, 9.651, 11.333], [5.798, 1.97, 10.324], [0.318, 7.854, 8.095], [0.245, 6.421, 8.869], [1.85, 9.855, 10.59], [8.157, 9.908, 6.56], [6.948, 4.423, 12.241], [4.162, 3.597, 8.547], [9.489, 5.243, 12.128], [1.215, 4.943, 19.134], [7.372, 3.883, 5.966], [3.384, 2.216, 8.148], [7.768, 0.681, 8.702], [3.17, 9.232, 7.453], [5.41, 7.195, 6.694], [4.047, 3.866, 10.108], [10.357, 2.846, 12.382], [5.696, 10.163, 12.203], [5.585, 6.609, 8.209], [2.811, 0.039, 6.56], [3.35, 1.466, 10.881], [9.612, 7.793, 6.974], [8.996, 4.578, 7.85], [4.389, 8.449, 6.762], [5.712, 3.369, 8.062], [1.456, 5.012, 13.099], [4.24, 0.026, 25.158], [6.82, 6.424, 19.276], [5.713, 0.027, 23.773], [1.562, 10.447, 21.005], [2.948, 8.783, 25.53], [8.233, 7.025, 23.579], [5.818, 1.213, 19.779], [8.321, 8.27, 20.654], [0.714, 0.337, 17.102], [8.236, 3.526, 23.58], [6.398, 9.181, 21.882], [4.24, 3.526, 25.161], [6.824, 5.279, 24.064], [4.618, 7.357, 20.85], [8.567, 5.487, 18.867], [5.708, 7.027, 23.771], [0.141, 1.776, 25.581], [0.141, 8.777, 25.583], [10.231, 3.565, 16.574], [1.049, 4.78, 17.482], [7.491, 1.789, 18.502], [6.38, 1.657, 17.005], [10.066, 10.09, 21.098], [2.987, 0.027, 23.572], [5.388, 8.775, 25.586], [8.139, 0.023, 19.36], [9.492, 3.526, 25.161], [2.019, 9.869, 16.132], [1.574, 5.281, 24.059], [4.545, 4.288, 20.619], [0.978, 10.141, 19.025], [9.918, 4.193, 14.629], [1.578, 1.778, 24.057], [0.456, 7.029, 23.768], [9.364, 2.105, 17.657], [6.828, 1.776, 24.066], [1.752, 8.614, 21.853], [1.69, 1.756, 21.857], [5.058, 0.395, 21.392], [6.589, 7.129, 21.072], [5.712, 3.527, 23.774], [4.494, 2.164, 21.943], [1.577, 8.779, 24.056], [0.461, 0.028, 23.767], [0.139, 5.278, 25.583], [5.386, 5.278, 25.587], [10.227, 4.914, 19.776], [2.9, 3.427, 21.409], [9.49, 7.027, 25.16], [8.238, 0.02, 23.58], [6.809, 5.27, 21.905], [9.623, 9.689, 17.117], [2.042, 5.213, 21.966], [8.164, 10.236, 21.426], [2.985, 3.529, 23.576], [9.495, 0.024, 25.16], [8.199, 5.279, 25.534], [8.201, 1.779, 25.535], [9.575, 9.052, 19.061], [2.945, 5.282, 25.53], [0.938, 2.036, 16.012], [7.326, 3.584, 19.545], [6.826, 8.777, 24.064], [2.981, 7.036, 23.574], [0.46, 3.529, 23.768], [2.949, 1.779, 25.529], [4.237, 7.028, 25.159], [5.389, 1.776, 25.586], [2.769, 6.962, 21.288], [9.407, 7.229, 18.345], [8.199, 8.776, 25.536], [6.19, 3.421, 21.22], [7.732, 1.952, 14.474], [1.395, 0.468, 13.437], [4.64, 9.549, 17.939], [2.633, 6.403, 10.92], [7.061, 1.54, 21.941], [2.214, 6.692, 15.448], [3.476, 10.253, 20.452], [8.44, 7.231, 15.503], [8.589, 4.722, 17.097], [4.944, 4.668, 17.769], [10.364, 0.997, 10.551], [4.016, 2.027, 15.363]]}, "structure_after_r2SCAN": {"cell_angstrom": [10.5, 10.5, 31.0], "elements": "O Si Si Si O O O Si O O O Si Si O Si O Si Si Si O Si O O Si O O O Si Si O O O O O Si O O Si O O Si O O O O Si O O Si O O O O Si O Si O O O Si Si O O Si O O O O O O O O Hf O O Hf O O O O Hf O O Hf Hf O Hf O O O Hf O Hf O O O O O Hf O Hf O O O Hf O O Hf O O Hf Hf O O Hf O O O O Hf Hf O O O O Hf O Hf O O Hf O O O Hf O O O Hf O Hf O O Hf Cs Cs Cs Cs O Cs O Cs O Cs O Cs", "tags": "111000111110010001101110010110011100010110000011001010110000011100100001212122111212211222111112212121112212111121222211221111222212112222221121111111111111", "positions_angstrom": [[5.801, 7.579, 10.639], [6.041, 7.504, 12.262], [6.673, 7.04, 9.382], [1.159, 3.825, 6.202], [6.919, 7.622, 6.218], [6.469, 1.469, 6.439], [10.358, 3.83, 9.968], [9.856, 2.552, 10.865], [4.487, 3.608, 12.474], [2.216, 3.392, 19.404], [5.169, 1.206, 12.597], [8.874, 3.632, 6.527], [10.361, 4.846, 8.703], [5.657, 4.503, 14.703], [3.841, 4.795, 6.006], [1.033, 4.197, 7.789], [7.846, 0.888, 7.117], [3.321, 10.421, 10.333], [4.562, 2.506, 11.233], [4.77, 3.497, 5.607], [7.938, 5.615, 11.69], [7.006, 10.449, 11.133], [5.939, 8.96, 12.995], [8.081, 8.376, 7.102], [1.217, 0.791, 8.439], [7.679, 5.928, 10.074], [1.856, 8.238, 7.62], [-0.056, 4.381, 13.141], [0.613, 10.421, 9.636], [8.982, 2.022, 6.821], [10.392, 9.069, 9.071], [5.065, 6.344, 12.861], [7.581, 7.026, 12.462], [2.065, 6.09, 19.331], [2.26, 1.358, 7.336], [3.602, 4.779, 7.605], [3.718, 9.927, 8.829], [7.214, 1.249, 10.154], [2.317, 4.683, 5.414], [8.256, 2.368, 10.712], [5.491, 4.715, 13.167], [7.567, 8.204, 8.661], [1.594, 2.268, 6.187], [10.159, 4.002, 5.576], [4.715, 6.122, 5.684], [6.066, 3.047, 6.49], [4.329, 9.629, 11.278], [5.787, 1.985, 10.233], [0.318, 7.854, 8.095], [0.245, 6.421, 8.869], [1.815, 9.834, 10.568], [8.157, 9.908, 6.56], [6.867, 4.537, 12.239], [4.162, 3.597, 8.547], [9.427, 5.244, 12.097], [1.28, 4.662, 19.012], [7.372, 3.883, 5.966], [3.384, 2.216, 8.148], [7.768, 0.681, 8.702], [3.17, 9.232, 7.453], [5.41, 7.195, 6.694], [4.069, 3.779, 10.123], [10.339, 2.857, 12.367], [5.63, 10.274, 12.041], [5.585, 6.609, 8.209], [2.811, 0.039, 6.56], [3.293, 1.465, 10.841], [9.612, 7.793, 6.974], [8.996, 4.578, 7.85], [4.389, 8.449, 6.762], [5.712, 3.369, 8.062], [1.356, 5.046, 13.151], [4.428, -0.235, 24.967], [6.893, 6.116, 19.112], [5.901, -0.234, 23.582], [1.619, 10.197, 20.878], [3.136, 8.523, 25.339], [8.421, 6.764, 23.387], [6.135, 0.388, 19.614], [8.31, 8.042, 20.319], [0.656, 0.254, 17.04], [8.424, 3.265, 23.389], [6.543, 8.882, 21.749], [4.428, 3.266, 24.969], [7.012, 5.018, 23.873], [4.704, 7.135, 20.619], [8.629, 5.152, 18.802], [5.896, 6.767, 23.58], [0.329, 1.515, 25.39], [0.329, 8.517, 25.392], [10.239, 3.379, 16.43], [1.089, 4.506, 17.36], [7.566, 1.464, 18.355], [6.466, 1.31, 16.839], [10.151, 9.644, 21.015], [3.175, -0.233, 23.381], [5.576, 8.514, 25.395], [8.56, -0.15, 19.135], [9.68, 3.265, 24.97], [2.132, 9.972, 16.117], [1.762, 5.02, 23.868], [4.688, 4.126, 20.536], [1.047, 9.968, 18.915], [9.734, 4.169, 14.58], [1.766, 1.518, 23.866], [0.644, 6.769, 23.577], [9.466, 1.828, 17.495], [7.016, 1.516, 23.875], [1.904, 8.348, 21.68], [1.813, 1.52, 21.674], [5.14, 0.018, 21.267], [6.664, 6.891, 20.896], [5.9, 3.267, 23.582], [4.665, 1.893, 21.619], [1.765, 8.518, 23.865], [0.649, -0.232, 23.576], [0.327, 5.017, 25.392], [5.574, 5.017, 25.395], [10.312, 4.554, 19.686], [3.048, 3.166, 21.234], [9.678, 6.766, 24.969], [8.426, -0.24, 23.389], [6.996, 5.053, 21.727], [9.869, 9.296, 16.938], [2.165, 4.942, 21.775], [8.234, 10.012, 21.17], [3.173, 3.268, 23.385], [9.683, -0.236, 24.968], [8.387, 5.018, 25.343], [8.389, 1.518, 25.344], [9.751, 8.711, 18.938], [3.133, 5.022, 25.339], [0.814, 1.874, 15.706], [7.373, 3.22, 19.436], [7.014, 8.516, 23.872], [3.169, 6.776, 23.383], [0.648, 3.268, 23.577], [3.137, 1.519, 25.338], [4.425, 6.768, 24.968], [5.577, 1.516, 25.395], [2.876, 6.701, 21.134], [9.553, 6.847, 18.232], [8.387, 8.516, 25.345], [6.325, 3.217, 21.159], [7.626, 2.002, 14.374], [1.455, 0.377, 13.426], [4.577, 9.361, 17.693], [2.613, 6.287, 11.048], [7.194, 1.315, 21.753], [1.383, 7.082, 15.862], [3.527, 10.034, 20.294], [7.868, 6.702, 15.574], [8.554, 4.379, 17.045], [4.668, 4.916, 17.841], [10.322, 1.004, 10.524], [3.936, 2.14, 15.486]]}, "run_times": ["melt and quench of 2 cells with the learned potential PET-MAD, 64 runs (156 atoms): 2,062 to 5,764 s each on 4 vCPUs (AMD EPYC, Intel Xeon).", "r²SCAN relaxation, 125 runs (156 atoms): 145 to 1,074 s each on 16 vCPUs (AMD EPYC, Intel Xeon).", "HSE06 single point, 4 runs (156 atoms): 440 to 993 s each on 16 vCPUs (AMD EPYC, Intel Xeon)."]}